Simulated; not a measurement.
{"formula": "HoMoB4", "space_group": "Pbam", "property": "lattice thermal conductivity", "of": {"temperature_K": 300}, "method": {"name": "the phonons' Boltzmann equation with three-phonon, four-phonon and isotope scattering, and wave-like tunnelling between branches, on forces from r²SCAN", "program": "Our DFT code, phono3py 4.13 and FourPhonon 1.3, with our own scripts for the force constants", "known_error": "In our test of r²SCAN near 300 K on 44 crystals that are bonded in three dimensions, it lay typically 13% above single crystals' measured values and 50% above polycrystals', and one in ten was off by a factor of 2."}, "notes": ["The conductivity is a mean over directions, for the perfect lattice as it is at 0 K, whether or not that survives to this temperature.", "The force constants were fitted to the forces in 58 randomly displaced supercells, with Born charges found by perturbation theory in our DFT code with r²SCAN.", "The strongest bonds set the cubic forces' share, which says little of a loosely held atom.", "The carriers' medians are weighted by the heat that each mode carries, and that of the free path needn't be the product of the other two. These medians follow whichever modes still carry the heat, so more scattering can raise them.", "Branches are counted from the lowest at each wavevector.", "The phonons' mesh has 273 wavevectors, and a listed mode's share of the heat is that of all its equivalent wavevectors together. The modes nearest Γ also stand for the longer waves that the mesh misses, so their shares, and those of the lowest frequencies, depend on the mesh.", "Tunnelling between branches is in the conductivity, and is left out of the shares of the heat and of the medians.", "The grains' walls are taken to scatter every phonon. The values by axis within one grain include tunnelling.", "The crystal is taken as perfectly ordered, and any mixing of its elements on one kind of site, as in a solid solution, would usually lower the conductivity, and greatly if their masses differ widely.", "The 4f levels of Ho, which scatter phonons and hold heat in a real crystal, are left out.", "Wavevectors q are in the reciprocal axes of the conventional cell.", "Our tests of these vibrations against measurement had no crystal with a partly filled 4f shell in the core.", "The remaining notes are on the crystal's structure and ground state.", "Ho is calculated as trivalent, with its 4f electrons held in the core, so their moment and levels are left out. Its PAW file is pslibrary's, regenerated with an added f projector that was set by agreement with VASP.", "In an intermetallic compound, boride, carbide or silicide of a transition metal, the gap in r²SCAN can be too wide as well as too narrow."], "structure": {"cell": {"a": 6.003, "b": 11.597, "c": 3.609}, "sites": [["Ho", "4g", 0.1274, 0.1494, 0], ["Mo", "4g", 0.129, 0.4168, 0], ["B", "4h", 0.0238, 0.6937, 0.5], ["B", "4h", 0.1142, 0.5476, 0.5], ["B", "4h", 0.1333, 0.9682, 0.5], ["B", "4h", 0.2132, 0.8139, 0.5]], "relaxed_in": "r²SCAN", "starting_structure": "a calculated one from the Materials Project"}, "values": {"conductivity_W_per_m_K": 32, "conductivity_by_axis_W_per_m_K": {"a": 31, "b": 28, "c": 36}, "isotopically_pure_conductivity_W_per_m_K": 34, "conductivity_in_100_nm_grains_W_per_m_K": 10, "conductivity_by_axis_within_one_100_nm_grain_W_per_m_K": {"a": 10, "b": 8.4, "c": 12}, "frequency_below_which_heat_is_carried_in_100_nm_grains_cm-1": {"50%": 108, "90%": 397}, "percent_of_heat_by_the_lowest_three_branches_in_100_nm_grains": 51, "lattice_thermal_diffusivity_mm2_per_s": 12, "isochoric_heat_capacity_MJ_per_m3_K": 2.59, "heat_carriers": {"median_free_path_nm": 300, "median_speed_km_per_s": 4.4, "median_lifetime_ps": 60, "percent_of_heat_capacity_that_carries_half_the_heat": 0.43}, "frequency_below_which_heat_is_carried_cm-1": {"50%": 73, "90%": 137}, "percent_of_heat_by_frequency_cm-1": {"0 to 50": 17, "50 to 75": 33, "75 to 100": 22, "100 to 125": 14, "125 to 150": 6, "150 to 175": 1, "175 to 200": 1, "200 to 225": 1, "over 225": 5}, "percent_of_heat_by_branch": {"1": 24, "2": 24, "3": 29, "4": 3, "5": 6, "6": 1, "7 to 72": 13}, "modes_that_carry_the_most_heat": [{"branch": 3, "at": "q = (0, 0, 1/13)", "equivalent_wavevectors": 2, "frequency_cm-1": 51, "speed_km_per_s": 6.9, "lifetime_ps": 330, "percent_of_heat": 8.8}, {"branch": 2, "at": "q = (1/7, 0, 0)", "equivalent_wavevectors": 2, "frequency_cm-1": 40, "speed_km_per_s": 4.9, "lifetime_ps": 320, "percent_of_heat": 5.1}, {"branch": 3, "at": "q = (1/7, 0, 0)", "equivalent_wavevectors": 2, "frequency_cm-1": 60, "speed_km_per_s": 7.0, "lifetime_ps": 120, "percent_of_heat": 3.9}, {"branch": 1, "at": "q = (1/7, 0, 1/13)", "equivalent_wavevectors": 4, "frequency_cm-1": 50, "speed_km_per_s": 4.4, "lifetime_ps": 160, "percent_of_heat": 3.5}, {"branch": 3, "at": "q = (0, 1/3, 0)", "equivalent_wavevectors": 2, "frequency_cm-1": 71, "speed_km_per_s": 6.6, "lifetime_ps": 89, "percent_of_heat": 3.5}, {"branch": 2, "at": "q = (0, 1/3, 0)", "equivalent_wavevectors": 2, "frequency_cm-1": 48, "speed_km_per_s": 4.7, "lifetime_ps": 170, "percent_of_heat": 3.4}, {"branch": 1, "at": "q = (0, 1/3, 1/13)", "equivalent_wavevectors": 4, "frequency_cm-1": 55, "speed_km_per_s": 4.3, "lifetime_ps": 120, "percent_of_heat": 3.1}, {"branch": 1, "at": "q = (1/7, 1/3, 1/13)", "equivalent_wavevectors": 8, "frequency_cm-1": 66, "speed_km_per_s": 4.1, "lifetime_ps": 73, "percent_of_heat": 2.8}], "heat_capacity_weighted_anharmonic_linewidth_percent_of_frequency": 0.38, "cubic_forces_at_classical_thermal_displacements_percent_of_harmonic": 12, "four_phonon_percent_of_heat_carrying_phonons_scattering": 2, "tunnelling_percent_of_conductivity": 1}, "ground_state": {"method": "r²SCAN", "program": "our DFT code", "energy_above_hull_meV_per_atom": 0, "magnetic_order_without_4f_moments": "none"}, "notes_on_the_results": {"notes": ["The conductivity would be 2% higher without four-phonon scattering, and 1% lower in the relaxation-time approximation.", "Our own correction for the longest sound waves, which phono3py's mesh samples poorly, gives 20% of the conductivity.", "By the fitted force constants, the lowest optical mode at Γ is 107 cm⁻¹, moving the atoms mostly along a, with 76% of its kinetic energy on Ho and 20% on Mo; and the lowest mode of the waves that double the cell, at q = (0, 1/2, 0), is 69 cm⁻¹, moving the atoms mostly along c, with 63% of its kinetic energy on Ho, 26% on Mo and 11% on B. A mode can be low because its atoms are heavy, so these shares needn't show which atom is held most loosely.", "A separate calculation of its harmonic spectrum, by frozen waves, found no imaginary mode at its own wavevectors."]}, "run_times": {"this_property": ["Drawing of randomly displaced supercells: 3 s on 4 vCPUs (Intel Xeon).", "Our DFT code, r²SCAN single point, 62 runs: from 20 s (72 atoms, 36 k-points) to 91 s (120 atoms, 36 k-points) on 16 vCPUs, summing to 40 min.", "Our DFT code, r²SCAN DFPT permittivity and Born charges with their ground state (24 atoms, 162 k-points, 320-point k-mesh for the field's response in a reduced basis): 6.8 min on 16 vCPUs (AMD EPYC).", "Our DFT code, r²SCAN DFPT permittivity and Born charges with their ground state (24 atoms, 616 k-points, 9,504-point k-mesh for the field's response in a reduced basis): 21 min on 32 vCPUs (Intel Xeon).", "phono3py and FourPhonon, phonon Boltzmann transport with three-phonon scattering and randomly sampled four-phonon processes, after a fit of force constants to given forces (24 atoms, 273 three-phonon q-points): 4.0 min on 16 vCPUs (AMD EPYC).", "Together these used 25 vCPU-hours."]}}